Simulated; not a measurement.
{"series": "Loss of OEt from Hf(OEt)Z3 as a radical, in the gas", "what_changes": "the ligand Z, which stays", "about": "These values are gathered from the members' own records, and the series may have further members that aren't given here. A pair of members is compared in the methods that have both. The methods disagree on it if two put it in opposite orders, each by more than any stated margin, and it's otherwise too close to tell if one is within that margin. Signs are counted likewise. A percentage is null where the mean size is within the margin. Agreement between methods doesn't show that they're right.", "quantities": [{"quantity": "the reaction's enthalpy at 298 K, in kJ/mol", "methods_and_checks": ["Single points, in Gaussian bases, on PBE0-D3(BJ) structures, with shared vibrational and spin–orbit terms. CCSD(T) is in a triple-zeta basis, with MP2's correction to quadruple zeta. A member may never have been made. The check that follows covers only the members that are marked as within it. On 30 measured transition metals' bond enthalpies (nearly all to F, Cl or methyl, and none of them to Zr or Hf), ωB97M-V is off by a mean of 18 kJ/mol (4.8%), and passes the marks that were set beforehand."], "members": [{"member": "HfCl3(OEt) (Z = Cl)", "ωB97M-V": 508.2, "PBE0-D3(BJ)": 493.2, "r²SCAN-D4": 492.8, "ωB97M(2)": 519.0, "CCSD(T)": 529.3}, {"member": "Hf(NMe2)3(OEt) (Z = NMe2, dimethylamido)", "ωB97M-V": 505.3, "PBE0-D3(BJ)": 480.7, "r²SCAN-D4": 477.8, "ωB97M(2)": 509.2, "CCSD(T)": 516.6}, {"member": "Hf(OMe)3(OEt) (Z = OMe, methoxo)", "ωB97M-V": 483.4, "PBE0-D3(BJ)": 462.6, "r²SCAN-D4": 459.2, "ωB97M(2)": 486.7, "CCSD(T)": 498.4}, {"member": "Hf(OEt)4 (Z = OEt, ethoxo)", "ωB97M-V": 484.5, "PBE0-D3(BJ)": 463.8, "r²SCAN-D4": 459.4, "ωB97M(2)": 487.3, "CCSD(T)": 499.3}], "agreement": {"margin": 4.0, "all methods": {"on_each_member's_sign": {"agree": 4, "disagree": 0}, "on_each_pair's_order": {"agree": 4, "disagree": 0, "too_close_to_tell": 2}}, "PBE0-D3(BJ) against ωB97M-V": {"on_each_member's_sign": {"agree": 4, "disagree": 0}, "on_each_pair's_order": {"agree": 4, "disagree": 0, "too_close_to_tell": 2}, "mean_difference": -20.3, "mean_absolute_difference_as_percent_of_the_mean_size": 4.1, "mean_absolute_difference_in_changes_between_members_as_percent_of_their_mean_size": 30.4}, "r²SCAN-D4 against ωB97M-V": {"on_each_member's_sign": {"agree": 4, "disagree": 0}, "on_each_pair's_order": {"agree": 4, "disagree": 0, "too_close_to_tell": 2}, "mean_difference": -23.0, "mean_absolute_difference_as_percent_of_the_mean_size": 4.7, "mean_absolute_difference_in_changes_between_members_as_percent_of_their_mean_size": 39.1}, "ωB97M(2) against ωB97M-V": {"on_each_member's_sign": {"agree": 4, "disagree": 0}, "on_each_pair's_order": {"agree": 4, "disagree": 0, "too_close_to_tell": 2}, "mean_difference": 5.2, "mean_absolute_difference_as_percent_of_the_mean_size": 1.0, "mean_absolute_difference_in_changes_between_members_as_percent_of_their_mean_size": 25.8}, "CCSD(T) against ωB97M-V": {"on_each_member's_sign": {"agree": 4, "disagree": 0}, "on_each_pair's_order": {"agree": 4, "disagree": 0, "too_close_to_tell": 2}, "mean_difference": 15.5, "mean_absolute_difference_as_percent_of_the_mean_size": 3.1, "mean_absolute_difference_in_changes_between_members_as_percent_of_their_mean_size": 31.1}}}, {"quantity": "the length of the bond that breaks, in Å", "methods_and_checks": ["Relaxed in PBE0-D3(BJ), in the DFT code. On 33 measured gas-phase bond lengths, PBE0-D3(BJ) is off by a mean of 0.009 Å (0.5%), and passes the marks that were set beforehand."], "members": [{"member": "HfCl3(OEt) (Z = Cl)", "PBE0-D3(BJ)": 1.858}, {"member": "Hf(NMe2)3(OEt) (Z = NMe2, dimethylamido)", "PBE0-D3(BJ)": 1.931}, {"member": "Hf(OMe)3(OEt) (Z = OMe, methoxo)", "PBE0-D3(BJ)": 1.916}, {"member": "Hf(OEt)4 (Z = OEt, ethoxo)", "PBE0-D3(BJ)": 1.918}]}]}